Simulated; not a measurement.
{"formula": "AlTi4N3", "space_group": "P6_3/mmc", "property": "relaxed structure and ground state", "method": {"name": "r²SCAN0", "program": "dft", "in_general": "The crystal is relaxed with density functional theory in a plane-wave PAW code, using r²SCAN0, a hybrid of r²SCAN with a quarter of exact exchange, with spin. DFT starts from a learned potential's guess (PET-MAD or PET-OMat) where that lies near the starting structure, and from the starting structure too where the guess goes far. A few collinear magnetic orders are tried wherever a moment survives, and the relaxation keeps the starting symmetry unless such an order lowers it. All this is at 0 K, for perfectly ordered crystals, without zero-point energy, spin–orbit coupling, a Hubbard U or long-range dispersion forces. Here r²SCAN relaxes each crystal first and searches its magnetic orders. r²SCAN0 then relaxes it again on a coarser k-mesh, and its energy is corrected to the usual mesh by the change that r²SCAN shows between the two. In HSE06, where we tested it, that leaves an error of about 2 meV per atom in an insulator, and up to 20 in a metal. Where both functionals give a crystal no moments and a gap of over 0.15 eV, and r²SCAN shows that the coarser mesh displaces its structure, that is corrected in the same way."}, "notes": ["r²SCAN0 began from r²SCAN's result, and ran on a coarser k-mesh. Its energy is corrected to the usual mesh by the change that r²SCAN shows between the two, which in a metal leaves it uncertain by 5 to 20 meV per atom."], "structure": {"cell": {"a": 2.959, "c": 23.236}, "sites": [["Al", "2c", "1/3", "2/3", 0.25], ["Ti", "4e", 0, 0, 0.1545], ["Ti", "4f", "1/3", "2/3", 0.054], ["N", "2a", 0, 0, 0], ["N", "4f", "1/3", "2/3", 0.6049]], "relaxed_in": "r²SCAN0", "starting_structure": "a measured one from the Crystallography Open Database", "before_relaxation": {"space_group": "P6_3/mmc", "cell": {"a": 2.991, "c": 23.396}, "sites": [["Al", "2c", "1/3", "2/3", 0.25], ["Ti", "4e", 0, 0, 0.1547], ["Ti", "4f", "1/3", "2/3", 0.0542], ["N", "2a", 0, 0, 0], ["N", "4f", "1/3", "2/3", 0.605]]}}, "values": {"volume_Å3_per_atom": 11.01, "density_g_per_cm3": 4.91, "formation_energy_eV_per_atom": -1.636, "band_gap_eV": 0.0, "magnetic_order": "none"}, "measured": ["Measured at an unlisted temperature: a = 2.991 Å and c = 23.396 Å (Rawn et al., Materials Research Bulletin 35, 1785, 2000; COD 1526338). The relaxed volume is 2.8% smaller. In the measured cell, the relaxed fractional coordinates put every atom within 0.01 Å of its measured place."], "notes_on_the_results": {"notes": ["Relaxed AlTi₄N₃: space group P6_3/mmc, 16 atoms in the primitive cell, 11.01 Å³ per atom, 4.91 g/cm³", "Neighbours: Al has 6 Ti at 2.80 Å and 6 Al at 2.96 Å [anticuboctahedron]. Ti1 has 3 N at 2.06 Å, 3 Al at 2.80 Å and 9 Ti (3 at 2.89 and 6 at 2.96 Å). Ti2 has 6 N (3 at 2.08 and 3 at 2.12 Å) and 12 Ti (3 at 2.89, 6 at 2.96 and 3 at 3.04 Å) [TiN₆ octahedron]. N1 has 6 Ti at 2.12 Å. N2 has 6 Ti (3 at 2.06 and 3 at 2.08 Å).", "Formation energy: −1.636 eV per atom, from fcc Al (space group Fm-3m), ω-Ti (space group P6/mmm, ferrimagnetic in the lowest state that our search found in r²SCAN0, unlike the real metal; r²SCAN0 puts this form 99 meV per atom lower than hcp Ti) and N₂ molecules.", "Magnetism: no moments. No lower state with moments came from a search in r²SCAN, or from a start with high spins in r²SCAN0.", "r²SCAN had relaxed the crystal to 11.25 Å³ per atom.", "Band gap (r²SCAN0): none, so it is a metal."]}, "run_times": {"this_calculation": ["r²SCAN single point, 5 runs (16 atoms): from 5 s (162 k-points) to 38 s (288 k-points, spin-polarised, light settings) on 4 vCPUs (AMD EPYC), summing to 96 s.", "r²SCAN single point, 2 runs (16 atoms, 867 k-points): 4 to 5 s each on 16 vCPUs (AMD EPYC).", "r²SCAN relaxation (16 atoms, 294 k-points, 6 steps): 21 s on 16 vCPUs (AMD EPYC).", "r²SCAN0 single point, 4 runs (16 atoms, 162 k-points): from 85 s to 6.2 min (spin-polarised) on 16 vCPUs (AMD EPYC), summing to 12 min.", "PBEsol+U single point (16 atoms, 25 k-points, spin-polarised): 11 s on 4 vCPUs (AMD EPYC).", "r²SCAN0 relaxation (16 atoms, 162 k-points, 7 steps): 6.3 min on 16 vCPUs (AMD EPYC).", "Together these used 5.1 vCPU-hours."]}}